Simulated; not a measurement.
{"formula": "RbTlMgF4", "space_group": "I4mm", "property": "refractive index and optical absorption", "method": {"name": "r²SCAN by independent particles, moved to HSE06's gap, without excitons, local fields, phonons or spin–orbit coupling", "program": "our DFT code", "known_error": "In our tests on 54 crystals with direct gaps over 1.2 eV, it missed the refractive index measured below the gap by 3% on average, while Abbe numbers were about a quarter too high, and absorption near the edge was often only half the measured."}, "notes": ["If p, d or f levels of Tl form a band edge, spin–orbit coupling mixes them, which can shrink the spread between polarisations.", "The onsets share the error of HSE06's gap. In our tests on ten halides of Tl or Pb, HSE06 without spin–orbit coupling missed the measured gap by 0.3 eV on average, either way.", "In our tests on five halides of Tl or Pb, HSE06's gap with the coupling was 0.4 to 1.0 eV narrower than the measured one.", "Coordinates of k are in the reciprocal axes of the conventional cell.", "The remaining notes are on the crystal's structure and ground state.", "Without spin–orbit coupling, the gap in r²SCAN of a halide of Tl or Pb is typically about 10% too narrow.", "With spin–orbit coupling a gap in r²SCAN is usually too narrow, so it needn't be nearer the real one than the gap without."], "caution": "Some of these results are doubtful; see the notes after them.", "values": {"refractive_index_at_long_wavelengths": 1.65, "electronic_permittivity": 2.71, "refractive_index_at_589_nm": 1.67, "refractive_index_at_589_nm_by_polarisation": {"across c": 1.68, "along c": 1.65}, "birefringence_at_long_wavelengths": 0.025, "birefringence_at_589_nm": 0.031, "abbe_number": 37, "onset_of_direct_absorption_at_1_per_μm_eV": 5.35, "onset_above_band_gap_eV": 0.0, "onset_of_direct_absorption_at_10_per_μm_eV": 5.36, "direct_absorption_at_589_nm_per_μm": 0, "efficiency_of_an_ideal_solar_cell_0.5_μm_thick_by_direct_absorption_percent": 0.0}, "structure": {"cell": {"a": 4.03, "c": 14.048}, "sites": [["Rb", "2a", 0, 0, 0], ["Tl", "2a", 0, 0, 0.2988], ["Mg", "2a", 0, 0, 0.653], ["F", "2a", 0, 0, 0.5129], ["F", "2a", 0, 0, 0.7947], ["F", "4b", 0, 0.5, 0.1548]], "relaxed_in": "r²SCAN", "starting_structure": "a calculated one from the Alexandria database"}, "ground_state": {"method": "r²SCAN", "program": "our DFT code", "energy_above_hull_meV_per_atom": 13, "magnetic_order": "none"}, "repeats": [{"of": "an absorption spectrum", "report": ["Optical spectrum by independent particles, in VASP with r²SCAN, on the structure that r²SCAN relaxed in our DFT code, without excitons, local fields, phonons or spin–orbit coupling. It takes from our DFT code what the highest bands add to ε₁. VASP's own direct gap at our DFT code's k-point is 4.66 eV, against 4.66 in our DFT code. VASP's spectrum is moved to the first run's gaps in HSE06, which weren't repeated here. VASP's usual k-meshes left some of the spectrum's values unsettled, so they are all from a denser run.", "It gives: Kane energy of the transition across the least direct gap, 3.64 eV; photon energy at which absorption reaches 1 per μm, 5.35 eV; height of the onset of absorption above the band gap, 0.00 eV; absorption coefficient at 589 nm, 0.00 per μm; spread of the onset of absorption between polarisations, 1.16 eV; birefringence at 589 nm, 0.032; long-wave birefringence by independent particles, 0.027; limiting solar efficiency of a film 500 nm thick, 0.0%.", "What follows moves so much on a coarser k-mesh that VASP's result doesn't count as converged, and so it is set aside: refractive index at 589 nm, 1.69 (1.67 on the coarser); electronic permittivity by independent particles, 2.77 (2.72 on the coarser); Abbe number, 38.1 (37.0 on the coarser)."]}], "notes_on_the_results": {"notes": ["Every transition is moved up by 0.69 eV, which makes the least direct gap 5.35 eV, as in HSE06. That is also its band gap.", "The transition across r²SCAN's least direct gap, at the zone-boundary point k = (0.5, 0, 0.5), is allowed: its Kane energy 2|p|²/m is 3.64 eV, as a mean over polarisations (5.5 across c and 0.01 along c).", "Some polarisation reaches 1 per μm at 5.35 eV, and at 6.58 eV all of them do, a spread of 1.23 eV. By axis, it is first reached at 5.35 eV across c and 6.58 eV along c.", "Up to 12 eV, the mean ε₂, smoothed by 0.1 eV, has peaks of 3.6 at 7.0 eV, 3.0 at 7.5 eV, 2.6 at 8.4 eV and 1.1 at 11.4 eV.", "Spin–orbit coupling, which is left out, narrows the least direct gap by 0.28 eV, and may move the onsets by as much."]}, "run_times": {"this_property": ["Our DFT code, HSE06 single point with band energies (7 atoms, 75 k-points, bands at 2 k-points): 16 s on 16 vCPUs (Intel Xeon).", "Our DFT code, r²SCAN single point with independent-particle optics (7 atoms, 147 k-points, 54 bands, k·p interpolation between the k-points): 18 s on 4 vCPUs (Intel Xeon).", "Our DFT code, r²SCAN single point with independent-particle optics (7 atoms, 147 k-points, 1 k-point for the optics, 15 empty bands): 9 s on 4 vCPUs (Intel Xeon).", "Together these used 6.1 vCPU-minutes."]}}